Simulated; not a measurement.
{"material": "amorphous SiO₂/largely crystalline HfO₂ with an oxide layer of 75% Na and 25% Tb", "family": "dipole layers between amorphous silica and largely crystalline hafnia", "design": {"dopant": "Na", "codopant": "Tb", "share": 25}, "added_cations_1e14_per_cm2": {"Na": 5.44, "Tb": 1.81}, "method": "Learned potentials made this structure. NEP89 quenched the two films, and PET-MAD relaxed them, and then, with every mass set to 25 u, melted the middle of the stack at 5000 K, held it at 3200 K for 4.5 ps, cooled it to 1400 K in 9 ps and then to 100 K, and relaxed it. r²SCAN in our DFT code at 500 eV (PAW, Γ point, dipole correction) then relaxed it for up to 12 steps, towards 0.12 eV/Å. Atoms tagged 0 stayed where the potentials put them, and those tagged 2 moved as one body. The undoped stacks' and crystalline oxides' values were calculated beforehand in our DFT code, with the same PAW files. A threshold shift is the vacuum step of a blank, which is the same stack with a layer of HfO₂, less this stack's. The learned potential is poor for open 4f shells, so it melted Y in place of Tb, and only the DFT relaxation tells the two apart. There Tb is trivalent, with its 4f electrons held in the core, so their levels are left out of the gap.", "check_against_measurements": "This method missed its check: for six elements, differences between mean shifts were 0.32 V off, where 0.25 was allowed and predicting no change gives 0.44. That supports a large change's direction, and not its size. The other quantities are unchecked. No measured shift was compared for Na. No measured shift was compared for Tb.", "limits": "There is no silicon channel, gate metal or fixed charge, and the layer was put at the interface by hand. The potentials have no explicit long-range electrostatics. PET-MAD's energies favour large dipoles more than r²SCAN's do, so it probably exaggerates differences between layers. The slab's free faces can set its gap. The melt's height is fixed by an assumed volume for each oxide, which the added thickness mostly repeats.", "note": "This is one small glass. Its step scatters from glass to glass by 0.6 to 1.2 V, depending on the layer, so only the mean of many is a prediction. A state's shares are as our DFT code divides it among the atoms, and another division would give other shares.", "caution": "Some of these results are doubtful; see the notes after them.", "zero_of_the_shifts": "The blank only adds HfO₂ to HfO₂, which should shift nothing, yet its vacuum step lies 0.26 ± 0.05 V from that of the stack with no layer, for an unknown cause. So the zero of these shifts is unsure by about that much, and those from the blank were mostly more negative than the measured ones.", "threshold_shift_of_all_cells_V": {"mean": -1.317, "standard_error": 0.083, "cells": 126, "mean_from_the_stack_with_no_layer": -1.059}, "r2SCAN": {"vacuum_step_hafnia_less_silica_eV": 0.159, "slab_gap_eV": 3.908, "highest_filled_state_shares": {"O": 0.95, "Si": 0.0, "Hf": 0.05, "Na": 0.0, "Tb": 0.0}, "lowest_empty_state_shares": {"O": 0.65, "Si": 0.27, "Hf": 0.0, "Na": 0.08, "Tb": 0.0}, "threshold_shift_V": -1.528, "largest_force_left_eV_per_angstrom": 0.798, "dopants": {"Na": {"effective_coordination_number": 3.92, "oxygen_bond_angstrom": 2.436, "share_of_its_oxygens_on_Si": 0.85, "share_of_its_oxygens_on_Hf": 0.25}, "Tb": {"effective_coordination_number": 5.1, "oxygen_bond_angstrom": 2.239, "share_of_its_oxygens_on_Si": 0.82, "share_of_its_oxygens_on_Hf": 0.36}}, "Si_O_Si_bridges": 40, "oxygens_on_one_Si": 15, "O_O_bonds": 0}, "structure_from_the_learned_potentials": {"cell_angstrom": [10.5, 10.5, 28.0], "elements": "O O Si O O O O Si Si O O Si O O O Si O O Si Si Si O O Si O O O Si O O Si Si O O O O O Si Si O O O Si Si O O Si O O Si O O O O O O O O O Si O Si Si O O O O Si Si O O Si Hf O O O Hf Hf O O O Hf O Hf O Hf Hf O O Hf Hf O O O O Hf O O O O Hf Hf O Hf Hf O O O O O O O O O Hf Hf Hf Hf O O O O O Hf O O Hf O O O O Hf O O O Hf Hf O O O Hf O O O O Na Tb O O Na Na Na Tb O O Na O Na", "tags": "10001011101011000110110111110011001110110101000100010101111001010000100011221212111121222222212221121212211211221112122212211111111212221122122111111111111111", "positions_angstrom": [[9.54, 3.188, 9.57], [0.514, 7.755, 7.905], [7.578, 5.099, 5.944], [5.448, 2.96, 7.298], [9.986, 1.103, 11.207], [6.96, 9.418, 5.727], [7.456, 9.096, 11.98], [9.603, 4.566, 10.508], [2.542, 0.608, 9.275], [1.35, 4.02, 5.359], [0.557, 0.226, 17.236], [0.034, 3.964, 6.344], [1.259, 1.606, 9.29], [2.327, 10.186, 13.154], [3.249, 5.728, 5.59], [6.077, 6.374, 8.198], [7.47, 6.648, 5.37], [9.214, 7.371, 13.122], [10.167, 1.65, 9.748], [3.808, 7.034, 6.354], [4.192, 4.221, 11.241], [9.856, 5.91, 9.617], [5.039, 7.69, 5.525], [1.452, 0.017, 14.561], [1.467, 6.579, 12.349], [4.932, 9.06, 9.418], [3.71, 5.769, 11.17], [6.699, 5.623, 11.275], [6.71, 7.757, 7.631], [0.316, 5.029, 7.535], [5.876, 10.239, 9.336], [3.329, 9.757, 11.936], [4.504, 6.445, 7.728], [2.979, 3.756, 7.431], [6.414, 0.593, 10.591], [2.927, 0.355, 10.809], [8.062, 4.746, 11.029], [4.164, 3.02, 8.255], [7.697, 7.898, 13.137], [1.958, 1.417, 15.237], [4.05, 3.232, 5.107], [1.846, 6.404, 9.565], [5.555, 2.891, 5.692], [8.118, 3.743, 15.496], [9.461, 0.794, 8.538], [3.743, 1.508, 8.663], [9.966, 0.881, 7.008], [4.883, 9.938, 12.412], [0.534, 10.145, 6.696], [2.902, 4.169, 5.84], [2.411, 9.718, 8.435], [6.284, 6.207, 9.795], [6.595, 4.036, 5.18], [3.368, 3.266, 12.162], [0.008, 2.388, 6.732], [7.12, 0.91, 13.125], [6.764, 6.691, 12.477], [5.749, 4.391, 11.73], [2.987, 8.298, 11.334], [0.559, 6.25, 8.546], [9.084, 4.483, 5.778], [6.444, 10.382, 12.125], [1.488, 8.949, 7.349], [4.517, 3.736, 9.646], [8.576, 0.774, 6.198], [6.12, 1.372, 5.516], [6.996, 5.216, 7.479], [7.029, 0.372, 6.453], [2.432, 6.754, 11.092], [2.605, 8.134, 6.464], [6.599, 0.377, 8.077], [6.583, 7.89, 6.006], [1.78, 1.869, 17.409], [2.964, 8.93, 19.236], [6.494, 5.426, 22.885], [1.576, 0.178, 21.079], [4.368, 3.674, 18.763], [2.686, 8.925, 21.361], [8.493, 3.782, 17.157], [9.352, 3.676, 20.88], [5.483, 1.88, 19.076], [1.816, 5.226, 17.157], [5.484, 8.873, 19.044], [9.757, 3.68, 18.719], [4.052, 1.928, 22.849], [1.86, 9.079, 17.422], [0.1, 0.174, 22.466], [4.106, 0.178, 20.885], [9.301, 1.927, 22.84], [2.689, 1.927, 21.37], [7.936, 5.425, 21.357], [9.299, 5.43, 22.836], [6.496, 8.921, 22.886], [0.253, 1.904, 18.998], [1.243, 1.926, 22.893], [5.351, 0.172, 22.47], [4.103, 3.675, 20.886], [0.207, 8.711, 18.609], [1.736, 9.136, 15.403], [6.822, 3.673, 21.078], [4.236, 7.129, 18.739], [5.35, 7.172, 22.463], [1.334, 5.691, 15.326], [5.35, 3.674, 22.471], [7.938, 1.924, 21.363], [9.26, 3.869, 14.4], [5.44, 5.47, 18.974], [1.573, 3.676, 21.08], [8.214, 5.382, 19.207], [5.672, 7.211, 17.165], [9.35, 7.174, 20.874], [6.822, 0.174, 21.076], [0.624, 3.532, 17.174], [2.755, 7.182, 17.266], [6.922, 1.877, 17.583], [0.098, 3.675, 22.469], [6.889, 8.854, 17.599], [2.686, 5.427, 21.363], [1.242, 5.428, 22.887], [9.354, 0.179, 20.878], [8.225, 7.213, 17.28], [4.1, 7.173, 20.879], [6.495, 1.922, 22.889], [4.422, 0.158, 18.817], [8.249, 1.903, 19.124], [8.337, 0.011, 17.125], [9.654, 0.156, 18.702], [2.951, 1.97, 19.174], [5.907, 3.624, 17.385], [2.942, 5.359, 19.162], [3.125, 0.162, 17.319], [0.098, 7.175, 22.461], [8.185, 8.96, 19.23], [1.569, 7.176, 21.069], [4.053, 8.923, 22.836], [7.936, 8.924, 21.355], [6.881, 5.514, 17.465], [0.234, 5.611, 18.48], [6.82, 7.175, 21.068], [1.244, 8.922, 22.886], [9.468, 7.131, 18.817], [9.302, 8.926, 22.831], [4.051, 5.428, 22.841], [7.121, 5.015, 15.497], [3.166, 3.639, 17.066], [1.475, 2.179, 12.039], [8.33, 0.165, 14.838], [7.502, 2.2, 15.544], [10.49, 4.238, 11.782], [8.774, 2.54, 12.593], [10.129, 9.426, 12.077], [6.984, 2.968, 9.632], [10.454, 5.61, 13.588], [5.862, 0.141, 17.225], [7.366, 8.68, 14.534], [2.622, 7.337, 14.364], [10.374, 0.105, 14.136], [3.575, 2.925, 14.456]]}, "structure_after_r2SCAN": {"cell_angstrom": [10.5, 10.5, 28.0], "elements": "O O Si O O O O Si Si O O Si O O O Si O O Si Si Si O O Si O O O Si O O Si Si O O O O O Si Si O O O Si Si O O Si O O Si O O O O O O O O O Si O Si Si O O O O Si Si O O Si Hf O O O Hf Hf O O O Hf O Hf O Hf Hf O O Hf Hf O O O O Hf O O O O Hf Hf O Hf Hf O O O O O O O O O Hf Hf Hf Hf O O O O O Hf O O Hf O O O O Hf O O O Hf Hf O O O Hf O O O O Na Tb O O Na Na Na Tb O O Na O Na", "tags": "10001011101011000110110111110011001110110101000100010101111001010000100011221212111121222222212221121212211211221112122212211111111212221122122111111111111111", "positions_angstrom": [[9.536, 3.201, 9.448], [0.514, 7.755, 7.905], [7.578, 5.099, 5.944], [5.448, 2.96, 7.298], [9.807, 1.188, 11.238], [6.96, 9.418, 5.727], [7.592, 8.994, 12.364], [9.633, 4.554, 10.42], [2.577, 0.586, 9.302], [1.35, 4.02, 5.359], [0.734, -0.352, 16.823], [0.034, 3.964, 6.344], [1.259, 1.519, 9.416], [2.316, 9.721, 12.837], [3.249, 5.728, 5.59], [6.077, 6.374, 8.198], [7.47, 6.648, 5.37], [9.163, 7.078, 13.259], [10.143, 1.648, 9.781], [3.808, 7.034, 6.354], [4.189, 3.998, 11.258], [9.818, 5.953, 9.578], [5.039, 7.69, 5.525], [1.567, -0.503, 14.292], [1.286, 6.666, 12.095], [4.939, 8.922, 9.199], [3.51, 5.47, 11.328], [6.686, 5.504, 11.258], [6.71, 7.757, 7.631], [0.316, 5.029, 7.535], [5.937, 10.051, 9.273], [3.417, 9.427, 11.717], [4.504, 6.445, 7.728], [2.979, 3.756, 7.431], [6.553, 0.207, 10.584], [3.174, 0.166, 10.714], [8.092, 4.688, 11.007], [4.164, 3.02, 8.255], [7.661, 7.596, 13.299], [2.12, 0.908, 14.888], [4.05, 3.232, 5.107], [1.902, 6.225, 9.446], [5.555, 2.891, 5.692], [8.386, 3.311, 15.116], [9.461, 0.794, 8.538], [3.743, 1.508, 8.663], [9.966, 0.881, 7.008], [4.934, 9.498, 12.309], [0.534, 10.145, 6.696], [2.902, 4.169, 5.84], [2.411, 9.718, 8.435], [6.274, 6.133, 9.788], [6.595, 4.036, 5.18], [3.445, 2.894, 12.068], [0.008, 2.388, 6.732], [6.833, 0.802, 13.12], [6.691, 6.587, 12.447], [5.741, 4.282, 11.729], [3.139, 8.01, 11.02], [0.559, 6.25, 8.546], [9.084, 4.483, 5.778], [6.42, 10.139, 12.144], [1.488, 8.949, 7.349], [4.553, 3.739, 9.622], [8.576, 0.774, 6.198], [6.12, 1.372, 5.516], [6.996, 5.216, 7.479], [7.029, 0.372, 6.453], [2.397, 6.573, 10.99], [2.605, 8.134, 6.464], [6.599, 0.377, 8.077], [6.583, 7.89, 6.006], [1.944, 1.304, 17.04], [3.165, 8.352, 18.806], [6.681, 4.845, 22.437], [1.762, -0.403, 20.631], [4.581, 3.079, 18.332], [2.873, 8.344, 20.912], [8.793, 3.577, 16.7], [9.538, 3.096, 20.432], [5.672, 1.277, 18.671], [2.032, 4.646, 16.817], [5.677, 8.277, 18.49], [9.952, 3.151, 18.308], [4.238, 1.347, 22.401], [2.034, 8.502, 17.047], [0.286, -0.406, 22.018], [4.292, -0.402, 20.437], [9.487, 1.347, 22.392], [2.876, 1.347, 20.921], [8.123, 4.844, 20.909], [9.486, 4.85, 22.388], [6.682, 8.34, 22.437], [0.424, 1.337, 18.568], [1.43, 1.345, 22.445], [5.537, -0.409, 22.022], [4.289, 3.094, 20.437], [0.382, 8.135, 18.192], [1.915, 8.577, 15.032], [7.008, 3.092, 20.63], [4.459, 6.558, 18.286], [5.536, 6.592, 22.015], [1.593, 5.182, 14.977], [5.536, 3.093, 22.022], [8.124, 1.344, 20.914], [9.487, 3.441, 13.973], [5.64, 4.885, 18.533], [1.759, 3.095, 20.631], [8.39, 4.831, 18.796], [5.833, 6.581, 16.666], [9.536, 6.594, 20.426], [7.009, -0.407, 20.627], [0.825, 2.985, 16.78], [2.968, 6.627, 16.833], [7.081, 1.245, 17.186], [0.284, 3.095, 22.02], [7.074, 8.252, 16.965], [2.873, 4.847, 20.915], [1.428, 4.847, 22.439], [9.54, -0.401, 20.43], [8.422, 6.605, 16.796], [4.287, 6.592, 20.431], [6.681, 1.341, 22.441], [4.618, -0.452, 18.37], [8.445, 1.381, 18.654], [8.502, -0.513, 16.689], [9.819, -0.424, 18.262], [3.143, 1.409, 18.752], [6.14, 3.019, 16.964], [3.144, 4.775, 18.713], [3.288, -0.412, 16.91], [0.284, 6.594, 22.012], [8.355, 8.376, 18.74], [1.755, 6.595, 20.62], [4.239, 8.343, 22.387], [8.123, 8.344, 20.907], [7.068, 4.933, 17.026], [0.438, 5.074, 18.099], [7.007, 6.594, 20.62], [1.43, 8.342, 22.437], [9.615, 6.573, 18.383], [9.488, 8.345, 22.382], [4.237, 4.847, 22.392], [7.238, 4.442, 15.009], [3.381, 3.059, 16.642], [1.215, 2.161, 12.463], [8.455, -0.207, 14.436], [7.904, 1.749, 15.292], [10.667, 4.231, 11.558], [8.184, 2.5, 12.266], [10.541, 8.66, 12.097], [7.151, 3.153, 8.993], [10.559, 5.387, 13.468], [6.004, -0.41, 16.739], [7.263, 8.248, 14.743], [3.121, 6.775, 14.372], [10.5, -0.404, 13.893], [3.974, 2.274, 14.272]]}, "notes_on_the_results": {"known_limit": "Where our DFT code holds a lanthanide's 4f shell in the core, it uses pslibrary's PAW files with an added f projector. That projector was set by agreement with VASP, so a repeat in VASP isn't wholly independent. "}, "run_times": ["melt and quench of 2 cells with the learned potential PET-MAD, 64 runs (158 atoms): 2,491 to 6,196 s each on 4 vCPUs (AMD EPYC, Intel Xeon).", "r²SCAN relaxation in our DFT code, 127 runs (158 atoms): 100 to 1,220 s each on 16 vCPUs (AMD EPYC, Intel Xeon).", "HSE06 single point in our DFT code, 4 runs (158 atoms): 748 to 918 s each on 16 vCPUs (Intel Xeon)."]}